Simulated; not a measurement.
{"formula": "Cu2HgSiTe2Se2", "space_group": "C2", "property": "point defect", "of": {"defect": "N on Se's site"}, "method": {"name": "HSE06 supercell at one k-point, with the atoms held where r²SCAN+rVV10 left them after a search in PBEsol, and corrected for its size", "program": "VASP 6.6.1, with our DFT code for the band gap and the permittivities, and pydefect 0.10.1 for the correction"}, "notes": ["Charges from +1 to −1 were calculated, in a supercell of 48 atoms whose images lie 11.0 Å apart. There, at one mean-value k-point, away from Γ, VASP relaxed eight defect structures with PBEsol, and then, with r²SCAN+rVV10, the best at each charge that the defect held. A relaxation stops, often at its first step in the second functional, once it is predicted to gain under 4 meV more in the first or 8 meV in the second, and that gain is counted. One that runs out of steps may have up to 50 meV left. The size correction (after Kumagai and Oba) uses a static permittivity of 12.4 to 15.8 by axis, from our DFT code's perturbation theory with r²SCAN. That functional gives this crystal a direct gap of only 0.25 eV, so the permittivity is a rough one, from a coarse k-mesh that avoids the points of high symmetry.", "Only the nearest neighbours are listed, so longer bonds may be left out.", "A shallow level's depth isn't the hybrid's own, since the model takes its mass and permittivity from the study in r²SCAN.", "The remaining notes are on the crystal's structure and ground state.", "r²SCAN+rVV10 puts Cu's and Ag's filled d levels too high, so such a compound's gap is typically 0.6 to 1.1 eV too narrow, and can close."], "structure": {"cell": {"a": 12.661, "b": 5.932, "c": 5.909, "beta": 116.7}, "sites": [["Cu", "4c", 0.2499, 0, 0.2774], ["Hg", "2a", 0, 0.507, 0], ["Si", "2b", 0, 0.0332, 0.5], ["Te", "4c", 0.1391, 0.7859, 0.8607], ["Se", "4c", 0.1297, 0.2366, 0.4011]], "relaxed_in": "r²SCAN+rVV10", "starting_structure": "a calculated one from the Open Quantum Materials Database"}, "values": {"host_band_gap_eV": 0.84, "stable_charges": [0, -1], "transition_levels": [{"charges": "0/-1", "above_valence_band_eV": 0.02, "below_conduction_band_eV": 0.81, "kind": "shallow acceptor"}]}, "ground_state": {"method": "r²SCAN+rVV10", "program": "our DFT code", "energy_above_hull_meV_per_atom": 31, "magnetic_order": "none"}, "notes_on_the_results": {"notes": ["VASP then ran HSE06 on two of the defect's structures and on the perfect cell, with the atoms held. Those are the states that were stable in r²SCAN or might become so, and the hybrid hasn't tested any other charge. The valence-band top is the perfect cell's highest level, moved by r²SCAN's step from its k-point to the true top, and the gap of 0.8 eV is HSE06's by our DFT code. These values leave out spin–orbit coupling, which narrows the ground state's gap by 0.06 eV.", "As the Fermi level rises through the gap, the defect's charge goes from 0 to −1. (0/−1) is shallow: no deeper state of its hole was found, and a hydrogen-like model with a calculated band mass of 0.32 free-electron masses binds it by roughly 0.021 eV. No positive state was found to be stable in the gap.", "Counting from the valence-band top, the study from r²SCAN+rVV10's energies, in the same gap, has (0/−1) shallow, about 0.021 eV from the valence-band top by a hydrogen-like model.", "At a charge of −1, it has 1 Si at 1.69 Å, 2 Cu at 1.97 Å and 1 Hg at 2.28 Å, where Se had 1 Si at 2.31 Å, 2 Cu at 2.41 Å and 1 Hg at 2.72 Å, and lies 0.3 Å off the site."], "on_the_method": {"known_error": "Only two deep acceptors' levels were checked, which were 0.06 and 0.13 eV deeper than measured."}}, "run_times": {"this_property": ["Our DFT code, r²SCAN single point, 2 runs (8 atoms): 9 s (48 k-points) and 23 s (200 k-points) on 4 vCPUs (AMD EPYC).", "Our DFT code, r²SCAN single point with band energies (8 atoms, 135 k-points, bands at 172 k-points): 20 s on 16 vCPUs (AMD EPYC).", "Our DFT code, r²SCAN single point with band energies (8 atoms, 135 k-points, bands at 5 k-points): 14 s on 4 vCPUs (AMD EPYC).", "Our DFT code, HSE06 single point with band energies, 2 runs (8 atoms, 75 k-points): 95 s (bands at 1 k-point) and 2.4 min (bands at 5 k-points) on 16 vCPUs (AMD EPYC).", "Our DFT code, HSE06 single point (8 atoms, 75 k-points): 59 s on 16 vCPUs (AMD EPYC).", "Our DFT code, r²SCAN single point with band energies (8 atoms, 5×5×5 k-mesh, bands at 4 k-points): 13 s on 4 vCPUs (AMD EPYC 9R45).", "Our DFT code, r²SCAN DFPT permittivity and Born charges with their ground state (8 atoms, 50 k-points): 7.2 min on 4 vCPUs (AMD EPYC 9R45).", "Our DFT code, r²SCAN DFPT Γ-point phonons with their ground state (8 atoms, 50 k-points): 57 min on 4 vCPUs (Intel Xeon 6975P-C).", "pydefect, finite-size charge corrections, 8 runs: 2 s each on 4 vCPUs, summing to 16 s.", "Its runs, timed or not, include those on the perfect crystal, and the semilocal search for the defect's structures."]}}